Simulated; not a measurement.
{"material": "amorphous Si₇₂B₂₈ oxide", "family": "silicate glasses and oxynitrides", "design": {"base": "Si", "second": "B", "second_percent": 28, "third": null, "third_percent": 0, "fourth": null, "fourth_percent": 0, "nitrogen": 0}, "nominal_atomic_percent": {"B": 9.79, "O": 65.03, "Si": 25.17}, "method": "One cell of this glass, which learned potentials quenched from the melt and DFT then relaxed. One cell's values scatter about the glass's. Springs kept the hot anions from pairing. So fast a quench leaves more disorder than a real glass has, and the composition may really crystallise or unmix. VASP then calculated the cells in r²SCAN+rVV10 at one k-point, without spin. A cell counts as relaxed if no force is over 0.15 eV/Å. A learned potential proposes how the ions follow a strain or a field, and directions in which it slides are pinned. That can leave one cell's modulus a fifth too high. The moduli are Voigt's averages, an upper bound. Neighbours are counted within 1.32 times the cation's usual distance to its three nearest anions, and their means are over the cations. The mean bond length averages each kind of bond's median. The formation energy is from the elements' crystals and molecules, whose runs had their own cutoff and k-meshes, with no correction. The electrons' responses are plain r²SCAN's. The spectrum is of independent electrons on a finer mesh, with the empty bands raised by HSE06's shift. Tauc's line is fitted where α is 30,000 to 200,000 per cm, and no gap is given where it ends well below the cells' lowest transitions. The index is at 633 nm, from ε∞ in a finite field, with that spectrum's dispersion.", "check_against_measurements": {"summary": "Against measurements on dense films and bulk glasses of oxides and oxynitrides, this method's mean error, and its root-mean-square error in a change, were: density 1% low and 5% (45 cases); Young's modulus 18% low and 21% (29 cases); index 1% high and 3% (34 cases); dielectric constant κ 3% low and 37% (76 cases); Tauc gap 13% low and 23% (31 cases, and 1 with no value). Over amorphous materials of all sorts, they were 1% high and 2% for 50 bond lengths, and 1% high and 13% for 53 coordination numbers. No formation energy or thermal conductivity was compared.", "properties": {"density": {"bar": "met", "least_change_taken_as_resolved": "12%"}, "Young's modulus": {"bar": "missed, with an error in a change of 21% (23% among films), against a bar of 11% and 64% for predicting no change", "least_change_taken_as_resolved": "26%"}, "refractive index": {"bar": "missed, with an error in a change of 4.1% among films, against a bar of 3.5% and 19% for predicting no change", "least_change_taken_as_resolved": "7%"}, "dielectric constant κ": {"bar": "missed, with an error in a change of 37% (45% among films), against a bar of 15% and 90% for predicting no change", "least_change_taken_as_resolved": "57%"}, "Tauc gap": {"bar": "missed, with an error in a change of 23%, against a bar of 9% and 39% for predicting no change", "least_change_taken_as_resolved": "26%"}, "mean bond length": {"bar": "missed, with an error in a change of 2.7% among films, against a bar of 2% and 22% for predicting no change", "least_change_taken_as_resolved": "4%"}, "mean coordination number": {"bar": "missed, with an error in a change of 13% (15% among films), against a bar of 10% and 69% for predicting no change", "least_change_taken_as_resolved": "17%"}}}, "atoms_in_the_cell": {"B": 10, "O": 65, "Si": 25}, "density_g_per_cm3": 2.114, "youngs_modulus_gpa": 55.091, "mean_coordination": 3.714, "mean_bond_length_angstrom": 1.562, "formation_energy_ev_per_atom": -2.863, "static_dielectric_constant": 3.635, "refractive_index": 1.458, "tauc_gap_ev": 8.144, "bulk_modulus_gpa": 32.654, "shear_modulus_gpa": 22.6, "electronic_dielectric_constant": 2.104, "hse06_gap_between_levels_at_gamma_ev": 7.508, "failures": [], "structure_from_the_learned_potential": {"cubic_cell_side_angstrom": 11.344, "positions_angstrom": {"B": [[0.292, 0.135, 4.101], [1.396, 5.49, 1.662], [3.448, 9.874, 0.775], [10.379, 10.511, 10.418], [6.426, 7.096, 8.383], [3.574, 10.313, 9.823], [4.93, 5.735, 1.373], [1.88, 7.863, 0.843], [10.397, 9.564, 4.759], [10.7, 8.506, 0.577]], "O": [[9.619, 6.596, 6.875], [9.562, 1.857, 1.423], [4.838, 2.193, 5.527], [7.976, 2.268, 8.494], [7.866, 11.16, 1.179], [5.252, 6.8, 2.167], [0.722, 8.525, 0.563], [1.569, 3.035, 6.241], [2.016, 6.503, 0.984], [6.861, 6.078, 9.177], [0.173, 10.108, 4.185], [10.281, 8.213, 4.872], [4.01, 9.491, 8.828], [9.393, 10.402, 5.188], [3.395, 2.095, 1.377], [3.533, 3.827, 10.846], [2.672, 7.402, 7.84], [3.402, 1.039, 3.693], [4.301, 4.629, 1.914], [6.766, 8.367, 8.705], [11.32, 10.415, 9.44], [9.149, 1.5, 4.033], [5.803, 4.05, 7.103], [7.657, 1.941, 11.038], [0.777, 6.712, 6.05], [0.909, 0.955, 7.821], [10.025, 9.423, 11.173], [7.337, 11.005, 3.736], [7.783, 0.917, 6.143], [3.545, 5.106, 6.418], [6.075, 9.407, 2.007], [4.091, 8.921, 6.301], [9.154, 8.899, 7.916], [6.834, 9.418, 6.368], [3.534, 2.951, 7.811], [1.753, 9.806, 7.526], [5.066, 10.881, 5.069], [8.467, 4.318, 10.132], [5.237, 5.721, 0.033], [1.773, 4.191, 1.458], [0.431, 5.767, 2.567], [10.221, 5.542, 4.617], [0.154, 7.431, 8.463], [5.677, 8.324, 4.305], [5.682, 6.763, 7.265], [1.496, 5.036, 7.97], [9.719, 0.337, 10.638], [9.202, 5.335, 2.236], [10.74, 3.386, 3.181], [4.318, 5.347, 8.907], [7.879, 6.45, 0.307], [5.712, 1.378, 7.786], [0.502, 0.894, 5.207], [9.996, 7.667, 1.38], [9.335, 6.777, 9.557], [2.478, 11.127, 9.666], [0.046, 0.766, 2.916], [3.161, 10.75, 1.766], [5.977, 3.532, 9.925], [5.497, 0.633, 2.082], [7.573, 10.934, 8.388], [7.707, 7.48, 2.735], [2.899, 0.639, 6.197], [3.039, 8.571, 0.837], [4.189, 10.28, 11.036]], "Si": [[8.704, 0.955, 0.399], [10.569, 6.78, 5.56], [6.689, 10.892, 2.25], [1.253, 10.925, 8.608], [4.091, 0.813, 5.118], [4.859, 5.36, 7.374], [3.885, 0.8, 2.177], [2.486, 4.043, 7.131], [10.49, 4.967, 3.143], [4.978, 2.639, 7.083], [4.808, 4.612, 10.247], [10.217, 1.9, 2.883], [3.258, 3.665, 1.081], [6.158, 7.981, 2.795], [1.476, 1.407, 6.369], [8.688, 6.763, 1.668], [7.304, 1.031, 7.686], [8.139, 5.9, 10.165], [3.132, 8.928, 7.581], [1.282, 6.623, 7.597], [9.889, 7.466, 8.221], [7.516, 3.028, 9.867], [5.439, 9.361, 5.521], [7.602, 9.424, 7.804], [8.402, 0.283, 4.785]]}}, "structure_relaxed_by_dft": {"cubic_cell_side_angstrom": 11.327, "positions_angstrom": {"B": [[0.311, 0.127, 4.081], [1.396, 5.469, 1.664], [3.461, 9.857, 0.771], [10.354, 10.489, 10.392], [6.409, 7.098, 8.378], [3.569, 10.315, 9.803], [4.914, 5.722, 1.37], [1.887, 7.839, 0.836], [10.392, 9.54, 4.751], [10.679, 8.487, 0.584]], "O": [[9.606, 6.586, 6.881], [9.551, 1.862, 1.411], [4.836, 2.201, 5.515], [7.968, 2.281, 8.474], [7.86, 11.144, 1.178], [5.233, 6.787, 2.168], [0.718, 8.488, 0.566], [1.571, 3.035, 6.224], [2.032, 6.481, 0.996], [6.847, 6.076, 9.168], [0.182, 10.082, 4.17], [10.264, 8.192, 4.867], [4.004, 9.494, 8.803], [9.392, 10.381, 5.191], [3.395, 2.075, 1.363], [3.514, 3.821, 10.817], [2.677, 7.394, 7.821], [3.387, 1.044, 3.694], [4.287, 4.608, 1.902], [6.749, 8.37, 8.709], [11.282, 10.383, 9.403], [9.14, 1.476, 4.013], [5.798, 4.057, 7.092], [7.635, 1.936, 11.017], [0.775, 6.693, 6.048], [0.892, 0.96, 7.805], [10.005, 9.403, 11.156], [7.334, 10.956, 3.733], [7.772, 0.914, 6.13], [3.535, 5.106, 6.396], [6.066, 9.383, 1.989], [4.08, 8.917, 6.278], [9.141, 8.892, 7.912], [6.823, 9.409, 6.367], [3.533, 2.955, 7.803], [1.742, 9.794, 7.503], [5.07, 10.878, 5.061], [8.454, 4.317, 10.13], [5.215, 5.72, 0.027], [1.759, 4.165, 1.455], [0.429, 5.752, 2.57], [10.192, 5.529, 4.617], [0.163, 7.425, 8.462], [5.667, 8.319, 4.296], [5.675, 6.769, 7.249], [1.5, 5.03, 7.972], [9.703, 0.338, 10.615], [9.188, 5.316, 2.229], [10.726, 3.374, 3.189], [4.306, 5.352, 8.884], [7.855, 6.45, 0.316], [5.705, 1.38, 7.774], [0.518, 0.885, 5.187], [9.97, 7.66, 1.396], [9.324, 6.772, 9.555], [2.453, 11.106, 9.652], [0.061, 0.761, 2.893], [3.174, 10.714, 1.782], [5.962, 3.533, 9.902], [5.494, 0.63, 2.1], [7.567, 10.928, 8.386], [7.69, 7.456, 2.751], [2.904, 0.645, 6.206], [3.039, 8.559, 0.809], [4.191, 10.294, 11.016]], "Si": [[8.691, 0.957, 0.393], [10.546, 6.765, 5.56], [6.684, 10.866, 2.246], [1.233, 10.909, 8.589], [4.086, 0.82, 5.115], [4.851, 5.367, 7.352], [3.881, 0.792, 2.183], [2.484, 4.043, 7.119], [10.472, 4.953, 3.145], [4.977, 2.645, 7.072], [4.79, 4.611, 10.224], [10.21, 1.892, 2.871], [3.243, 3.643, 1.071], [6.144, 7.962, 2.79], [1.473, 1.407, 6.358], [8.67, 6.749, 1.676], [7.299, 1.036, 7.674], [8.121, 5.9, 10.158], [3.125, 8.924, 7.56], [1.286, 6.615, 7.595], [9.88, 7.463, 8.222], [7.502, 3.031, 9.851], [5.433, 9.355, 5.511], [7.59, 9.417, 7.806], [8.394, 0.267, 4.779]]}}, "run_times": ["melt and quench on the learned potential PET-MAD-S 1.6, 6 runs (100 to 103 atoms): 3,117 to 4,830 s each on 4 vCPUs (AMD EPYC, Intel Xeon).", "r²SCAN+rVV10 relaxation in VASP, 6 runs (100 to 103 atoms): 241 to 648 s each on 16 vCPUs (AMD EPYC, Intel Xeon).", "r²SCAN response to a field in VASP, 4 runs (100 to 103 atoms): 569 to 1,687 s each on 16 vCPUs (AMD EPYC, Intel Xeon).", "r²SCAN response to a field in VASP (again, by damped steps, as the Born charges had missed their sum rule), 3 runs (100 to 103 atoms): 1,011 to 1,129 s each on 16 vCPUs (Intel Xeon).", "r²SCAN+rVV10 force constants in VASP, 4 runs (100 to 103 atoms): 409 to 739 s each on 16 vCPUs (AMD EPYC, Intel Xeon).", "r²SCAN+rVV10 elastic constants in VASP, 6 runs (100 to 103 atoms): 703 to 1,034 s each on 16 vCPUs (AMD EPYC, Intel Xeon).", "HSE06 levels in VASP, 4 runs (100 to 103 atoms): 112 to 147 s each on 16 vCPUs (AMD EPYC, Intel Xeon).", "r²SCAN optical spectrum in VASP, 4 runs (100 to 103 atoms): 348 to 717 s each on 16 vCPUs (AMD EPYC, Intel Xeon)."]}